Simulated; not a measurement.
{"reaction": "W(CO)4 → W(CO)3 + CO", "what": "Loss of CO from tetracarbonyltungsten as a neutral molecule, in the gas", "ligands": {"CO": "carbonyl"}, "about": "Each species is calculated as one uncharged molecule in vacuum, in its lowest form found, whatever its form in a real solid, liquid or vapour. Molecules are chosen to fill series, and some have never been made.", "series": ["Loss of CO from M(CO)4 as a neutral molecule, in the gas", "Loss of CO from W(CO)ₙ as a neutral molecule, in the gas"], "method": {"program": "The DFT code, in Gaussian basis sets, with all electrons and scalar relativity (X2C).", "structures": "Shapes, conformers and spins were searched with the learned potential OrbMol-v2. The lowest few of each spin were then relaxed in PBE0-D3(BJ), which also gave the harmonic vibrations. That used x2c-TZVPPall on C and H, and the energies' basis on other atoms.", "energies": "Single points on those structures, each with a search for lower electronic states, in x2c-TZVPPall (quadruple zeta from K on) with added diffuse functions, and with no counterpoise correction. Open shells are unrestricted, and so is a singlet where that lowers it. Each species has the spin that is lowest in ωB97M-V, which is the main method. ωB97M(2) is a double hybrid. Its second-order term can fail badly for a partly filled d shell, above all in the first row.", "CCSD(T)": "On restricted Hartree–Fock orbitals, in x2c-TZVPPall, plus MP2's change on going to x2c-QZVPPall with added diffuse functions. Hf to Hg instead have cc-pwCVTZ-PP and cc-pwCVQZ-PP, with core potentials. The valence is correlated, with any shells just under it, and the rest is frozen. It isn't extrapolated to a complete basis.", "thermal_terms": "An ideal gas at 1 bar, of rigid rotors with PBE0-D3(BJ)'s unscaled harmonic vibrations. The entropy of modes under about 100 cm⁻¹ is damped by Grimme's formula. Only one conformer counts, so entropies and free energies of floppy molecules are rough. All the methods share these terms, and the spin–orbit shift.", "charges_and_bond_orders": "Intrinsic charges and spin populations come from the DFT code's own form of intrinsic atomic orbitals, and bond orders are Wiberg–Mayer indices in similar orbitals.", "spin_orbit_coupling": "Its shift is that of self-consistent two-component PBE0, in a triple-zeta basis with spin–orbit core potentials on heavy atoms. A light degenerate radical has its first-order lowering instead, and a free F, Cl or Br atom has its hydride's shift plus that lowering (an atom's from the DFT code's built-in PBE atom)."}, "check_against_measurements": "On 25 measured binding enthalpies of neutral ligands (mostly CO on transition metals, and amines and ethers on group 13), ωB97M-V is off by a mean of 13 kJ/mol (12%), and misses the marks that were set beforehand. Its changes between like molecules are 52% off, and 23 of the 27 clear ones have the right sign. The other methods' mean errors are PBE0-D3(BJ) 14% (a miss), r²SCAN-D4 17% (a miss), ωB97M(2) 27% (a miss), CCSD(T) 9.9% on 18. CCSD(T)'s leaves out 2 cases with a free Cu atom or opposed spins, withheld by a rule made after this check showed that such values can be far off.", "check_of_the_search": "Of 139 random reactions that were searched again, with 2.5 times the effort and other random starts, 0 of 263 species and 2 of 32 saddles came out over 4 kJ/mol lower. The largest fall in a barrier was 41 kJ/mol (13%). The reaction enthalpies moved by a mean of 0.1 kJ/mol (0.04%). That leaves out 1 whose repeat hadn't ended.", "products_less_reactants": {"enthalpy_at_298_K_kJ_per_mol": {"ωB97M-V": 175.7, "PBE0-D3(BJ)": 197.7, "r²SCAN-D4": 204.9, "ωB97M(2)": 184.6, "CCSD(T)": 172.4}, "agreement": "The 5 values agree on its sign. They span 32 kJ/mol, or 18% of ωB97M-V's.", "its_parts_kJ_per_mol": {"ωB97M-V electronic energy": 180.6, "spin–orbit shift": 1.0, "PBE0-D3(BJ) zero-point energy": -7.9, "heating to 298 K": 2.0}, "PBE0-D3(BJ)_entropy_at_298_K_J_per_mol_K": 147, "ωB97M-V_Gibbs_energy_at_1_bar_kJ_per_mol": {"298 K": 132, "500 K": 101, "700 K": 70}, "D3(BJ)_dispersion's_part_of_PBE0's_value_kJ_per_mol": 7.3}, "the_broken_bond_in_PBE0-D3(BJ)": {"ligand": "CO", "distances_Å": {"W–C": 2.03}, "bond_order": 0.89, "relaxed_force_constant_N_per_m": 239, "ligand's_intrinsic_charge_e": -0.07, "ligand's_Bader_charge_e": -0.31, "electronic_energy_to_part_the_unrelaxed_fragments_kJ_per_mol": 226, "their_relaxation_afterwards_kJ_per_mol": {"the rest": -21, "the ligand": -2}}, "ceilings_on_the_rate": {"method": "A rough ceiling, as no path was searched: the equilibrium constant, times the rate at which the two products would rejoin if every collision of hard spheres 5 Å across did so, and at most kT/h. A barrier to rejoining, a change of spin or the need to line up makes the real rate lower, perhaps by powers of ten. It's the forward rate alone, in the high-pressure limit, so a small molecule at a reactor's pressure can be far slower, and a surface far faster. The rates aren't checked against measurements, and an error of 10 kJ/mol changes one 8-fold at 300 °C. The methods share their entropies, whose error can be tenfold too, and isn't in the spread.", "200 °C": {"log10_of_the_rate_per_s": {"ωB97M-V": -1.7, "PBE0-D3(BJ)": -4.1, "r²SCAN-D4": -4.9, "ωB97M(2)": -2.7, "CCSD(T)": -1.3}, "spread_across_methods_in_powers_of_ten": 3.6, "in_ωB97M-V": {"set_by": "the products' parting", "ΔH_kJ_per_mol": 174, "log10_of_the_prefactor_of_exp(−ΔH/RT)_per_s": 17.6}}, "300 °C": {"log10_of_the_rate_per_s": {"ωB97M-V": 1.7, "PBE0-D3(BJ)": -0.3, "r²SCAN-D4": -1.0, "ωB97M(2)": 0.9, "CCSD(T)": 2.0}, "spread_across_methods_in_powers_of_ten": 3.0, "in_ωB97M-V": {"set_by": "the products' parting", "ΔH_kJ_per_mol": 173, "log10_of_the_prefactor_of_exp(−ΔH/RT)_per_s": 17.5}}, "400 °C": {"log10_of_the_rate_per_s": {"ωB97M-V": 4.1, "PBE0-D3(BJ)": 2.4, "r²SCAN-D4": 1.8, "ωB97M(2)": 3.4, "CCSD(T)": 4.3}, "spread_across_methods_in_powers_of_ten": 2.5, "in_ωB97M-V": {"set_by": "the products' parting", "ΔH_kJ_per_mol": 172, "log10_of_the_prefactor_of_exp(−ΔH/RT)_per_s": 17.4}}}, "species": [{"species": "W(CO)4", "name": "tetracarbonyltungsten", "formula": "C4O4W", "spin": "singlet", "spins_tried": ["singlet", "triplet", "quintet"], "starts_relaxed": {"by the learned potential": 42, "by DFT, until clearly higher": 7}, "in_PBE0-D3(BJ)": {"bonds_to_the_centre": [{"ligand": "CO", "count": 2, "distances_Å": {"W–C": 1.912}, "bond_order": 1.35, "relaxed_force_constant_N_per_m": 403, "ligand's_intrinsic_charge_e": -0.06}, {"ligand": "CO", "count": 2, "distances_Å": {"W–C": 2.03}, "bond_order": 0.89, "relaxed_force_constant_N_per_m": 239, "ligand's_intrinsic_charge_e": -0.07}], "angles_degrees": {"C–W–C": [87, 88, 175]}, "centre's_charge_e": {"intrinsic": 0.26, "Bader": 1.35}, "dipole_moment_D": 4.75, "highest_filled_level_eV": -6.69, "orbital_gap_eV": 3.47, "zero_point_energy_kJ_per_mol": 88.3, "entropy_at_298_K_J_per_mol_K": 403, "strongest_harmonic_infrared_bands_[cm⁻¹,km/mol]": [[400, 62], [2007, 1354], [2040, 674], [2053, 2562], [2160, 47]], "atoms_Å": "W 0.000 0.000 0.000; C 0.460 1.427 -1.187; O 0.741 2.279 -1.909; C 1.900 0.062 0.712; O 2.999 0.104 1.019; C 0.606 -1.198 -1.361; O 0.973 -1.912 -2.187; C -1.835 -0.048 -0.866; O -2.821 -0.066 -1.442"}}, {"species": "W(CO)3", "name": "tricarbonyltungsten", "formula": "C3O3W", "spin": "singlet", "spins_tried": ["singlet", "triplet", "quintet"], "starts_relaxed": {"by the learned potential": 42, "by DFT, until clearly higher": 17}, "in_PBE0-D3(BJ)": {"bonds_to_the_centre": [{"ligand": "CO", "count": 3, "distances_Å": {"W–C": 1.894}, "bond_order": 1.44, "relaxed_force_constant_N_per_m": 423, "ligand's_intrinsic_charge_e": -0.08}], "angles_degrees": {"C–W–C": [87]}, "centre's_charge_e": {"intrinsic": 0.24, "Bader": 1.2}, "dipole_moment_D": 6.83, "highest_filled_level_eV": -6.44, "orbital_gap_eV": 3.53, "zero_point_energy_kJ_per_mol": 67.0, "entropy_at_298_K_J_per_mol_K": 353, "strongest_harmonic_infrared_bands_[cm⁻¹,km/mol]": [[106, 3], [454, 10], [536, 40], [1978, 2752], [2085, 402]], "atoms_Å": "W 0.000 0.000 0.000; C -0.454 1.220 1.375; O -0.752 1.958 2.215; C -1.012 -1.283 0.957; O -1.646 -2.051 1.545; C -1.628 0.501 -0.827; O -2.633 0.806 -1.313"}}, {"species": "CO", "name": "carbon monoxide", "formula": "CO", "smiles": "[C-]#[O+]", "spin": "singlet"}], "run_times": ["search over shapes, conformers and spins, with the learned potential OrbMol-v2, 3 runs (2 to 9 atoms): 11 to 53 s each on 4 vCPUs (Intel Xeon).", "PBE0-D3(BJ) relaxations and vibrations, in the DFT code (9 atoms): 1,600 s on 8 vCPUs (AMD EPYC).", "single points in four functionals, with PBE0's charges and bond orders, in the DFT code (9 atoms): 277 s on 8 vCPUs (AMD EPYC).", "PBE0-D3(BJ) relaxations and vibrations, in the DFT code, 2 runs (2 to 7 atoms): 6 to 6,934 s each on 4 vCPUs (AMD EPYC).", "single points in four functionals, with PBE0's charges and bond orders, in the DFT code, 2 runs (2 to 7 atoms): 9 to 385 s each on 4 vCPUs (AMD EPYC).", "PBE0 single points without and with spin–orbit coupling, in the DFT code, 3 runs (2 to 9 atoms): 3 to 23 s each on 4 vCPUs (AMD EPYC).", "CCSD(T) in a triple-zeta basis, and MP2 in a quadruple-zeta one, in the DFT code, 2 runs (7 to 9 atoms): 100 to 294 s each on 16 vCPUs (AMD EPYC, Intel Xeon).", "CCSD(T) in a triple-zeta basis, and MP2 in a quadruple-zeta one, in the DFT code (2 atoms): 3 s on 4 vCPUs (AMD EPYC).", "PBE0-D3(BJ) single points of the two unrelaxed fragments, in the DFT code (7 atoms): 56 s on 4 vCPUs (AMD EPYC)."]}